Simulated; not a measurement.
{"formula": "NdFe12B6", "space_group": "R-3m", "property": "Bader charges", "method": {"name": "r²SCAN, with Bader's analysis of the density", "program": "our DFT code", "known_error": "In our tests on ten compounds of lanthanides with 4f in the core, our DFT code's charge on the lanthanide was 0.03 to 0.08 e higher than VASP's, and no other element's differed by more."}, "notes": ["Sites are numbered by element in the order of the structure's list, and are given only where an element's atoms differ by 0.05 e or more.", "A Bader charge is not an oxidation state: in a salt it's usually smaller, and in an alloy it also counts how the atoms share the space.", "Our own script averages the atoms' charges, and gives any maximum of the density on a bond between two like atoms of a non-metal or metalloid to those atoms.", "Electrons between the atoms, as in an electride, count as an atom's unless the density has a maximum there.", "The remaining notes are on the crystal's structure and ground state.", "Nd is calculated as trivalent, with its 4f electrons held in the core, so their moment and levels are left out. Its PAW file is pslibrary's, regenerated with an added f projector that was set by agreement with VASP.", "r²SCAN puts the magnetic metals Cr, Fe and Co too low in energy beside many of their compounds, so one that has been made can seem unstable, most of all where that element is among its competing phases.", "r²SCAN can give a metal moments that are too large, or that the real one lacks, and can choose the wrong order."], "structure": {"cell": {"a": 9.662, "c": 7.471}, "sites": [["Nd", "3a", 0, 0, 0], ["Fe", "18g", 0.3734, 0, 0.5], ["Fe", "18h", 0.0896, 0.9104, 0.3629], ["B", "18h", 0.153, 0.847, 0.6126]], "relaxed_in": "r²SCAN", "starting_structure": "a calculated one from the Materials Project"}, "values": {"mean_charges_e": {"Nd": 1.59, "Fe": 0.26, "B": -0.79}, "charges_of_unlike_sites_e": {"Fe1": 0.22, "Fe2": 0.31}, "mean_basin_volumes_Å3": {"Nd": 17.9, "Fe": 10.7, "B": 9.3}}, "ground_state": {"method": "r²SCAN", "program": "our DFT code", "energy_above_hull_meV_per_atom": 67, "magnetic_order_without_4f_moments": "ferromagnetic"}, "run_times": {"this_property": ["Our DFT code, r²SCAN single point with Bader charges (19 atoms, 400 k-points, spin-polarised): 64 s on 16 vCPUs (AMD EPYC)."]}}